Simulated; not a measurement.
{"formula": "Ca3In2N4", "space_group": "C2/c", "property": "effective masses", "method": {"name": "r²SCAN without spin–orbit coupling or phonons, as the bare bands' conductivity masses, averaged over each edge's carriers at 300 K", "program": "The DFT code and BoltzTraP2 26.3.1", "known_error": "In our tests against HSE06 with spin–orbit coupling, r²SCAN's mean masses were 8% off for the electrons of 12 semiconductors and 13% off for the holes of nine, which were mostly too light."}, "notes": ["A carrier's mass is the harmonic mean over directions.", "The distance to the next band is the least at one k-point, among the states within 0.1 eV of the edge.", "The remaining notes are on the crystal's structure and ground state.", "The gap in r²SCAN is typically 20 to 30% too narrow, by our tests."], "values": {"electron_mass_mₑ": 0.22, "electron_masses_by_direction_mₑ": {"at 12° from the normal to the ab plane": 0.18, "across that direction": 0.25}, "electron_density_of_states_mass_mₑ": 0.21, "effective_density_of_conduction_states_at_300_K_per_cm3": 2.5e+18, "conduction_bottom_at": "Γ", "distance_to_the_next_conduction_band_eV": 1.34, "hole_mass_mₑ": 0.81, "hole_masses_by_direction_mₑ": {"at 7° from [101]": 0.42, "at 26° from [10−1]": 1.4, "along b": 1.6}, "hole_density_of_states_mass_mₑ": 0.89, "effective_density_of_valence_states_at_300_K_per_cm3": 2.1e+19, "valence_top_at": "Γ", "distance_to_the_next_valence_band_eV": 0.18}, "structure": {"cell": {"a": 10.938, "b": 8.686, "c": 5.939, "beta": 90.38}, "sites": [["Ca", "4e", 0, 0.1117, 0.25], ["Ca", "8f", 0.111, 0.3677, 0.9501], ["In", "8f", 0.2005, 0.1203, 0.6151], ["N", "8f", 0.1083, 0.3362, 0.4903], ["N", "8f", 0.1496, 0.0946, 0.9608]], "relaxed_in": "r²SCAN", "starting_structure": "a calculated one from the Alexandria database"}, "ground_state": {"method": "r²SCAN", "program": "dft", "energy_above_hull_meV_per_atom": 91, "magnetic_order": "none"}, "run_times": {"this_property": ["r²SCAN single point with band energies, 6 runs (18 atoms, 36 k-points): from 9 s (bands at 59 k-points) to 23 s (bands at 215 k-points) on 16 vCPUs (AMD EPYC), summing to 1.7 min.", "BoltzTraP2, band interpolation and Boltzmann transport (18 atoms, 4 bands, 563 irreducible k-points): 24 s on 4 vCPUs (AMD EPYC).", "Together these used 29 vCPU-minutes."]}}